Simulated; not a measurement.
{"formula": "Ca2ZrO4", "space_group": "Pbam", "property": "point defect", "of": {"defect": "Co on Zr's site"}, "method": {"name": "r²SCAN supercell at one k-point, searched from several starting structures in PBEsol, relaxed in VASP, given its energies by single points in our DFT code, corrected for its size, and set against HSE06's band edges", "program": "VASP 6.6.1 for the supercells' structures, with our DFT code for their energies, our DFT code for the band edges and the permittivity, and pydefect 0.10.1 for the correction", "known_error": "Twenty-nine levels of Ti to Cu, nearly all in tetrahedral semiconductors, were 0.2 eV from measured ones on average, but both in gaps of over 3.5 eV were 0.8 too high; formation energies were 0.5 eV off for Schottky and Frenkel pairs, nearly all in halides, and a like calculation of neutral oxygen vacancies was 0.8 eV off. All those tests but the oxygen vacancies' had VASP's energies for the supercells, and not our DFT code's. The cells weren't relaxed again in our DFT code, which would usually change the energies only slightly. A capture's relaxation and emission peak are more sensitive to that."}, "notes": ["Charges from +3 to −3 were calculated, in a supercell of 84 atoms whose images lie 11.4 Å apart. There, at one mean-value k-point, away from Γ, VASP relaxed 36 defect structures with PBEsol, and then, with r²SCAN, the best at each charge that the defect held. A relaxation stops, often at its first step in the second functional, once it is predicted to gain under 4 meV more in the first or 8 meV in the second, and that gain is counted. One that runs out of steps may have up to 50 meV left. The size correction (after Kumagai and Oba) uses a static permittivity of 13 to 25 by axis.", "The remaining notes are on the crystal's structure and ground state.", "The gap in r²SCAN is typically 20 to 30% too narrow, by our tests."], "caution": "Some of these results are doubtful; see the notes after them.", "structure": {"cell": {"a": 5.716, "b": 9.854, "c": 3.289}, "sites": [["Ca", "4g", 0.0667, 0.3197, 0], ["Zr", "2b", 0, 0, 0.5], ["O", "4g", 0.2293, 0.0439, 0], ["O", "4h", 0.1389, 0.8055, 0.5]], "relaxed_in": "r²SCAN", "starting_structure": "a calculated one from the Open Quantum Materials Database"}, "values": {"host_band_gap_eV": 5.46, "stable_charges": [1, 0, -1, -2, -3], "further_charges_may_be_stable": true, "transition_levels": [{"charges": "+1/0", "above_valence_band_eV": 1.28, "below_conduction_band_eV": 4.19}, {"charges": "0/-1", "above_valence_band_eV": 1.92, "below_conduction_band_eV": 3.55}, {"charges": "-1/-2", "above_valence_band_eV": 3.16, "below_conduction_band_eV": 2.3}, {"charges": "-2/-3", "above_valence_band_eV": 5.38, "below_conduction_band_eV": 0.09}], "formation_energy_with_fermi_level_at_valence_band_top_eV": {"+3": 0.23, "+1": 0.17, "0": 1.45, "-1": 3.37, "-2": 6.53, "-3": 11.91}, "formation_energy_with_fermi_level_in_mid_gap_eV": 0.64, "growth_for_these_energies": {"favours_the_defect": "most", "chemical_potentials_from_elements_at_0_K_eV": {"Co": -1.85, "Zr": -9.38}, "in_equilibrium_with": ["O₂ gas at 1000 K and 1 bar", "solid CaO from the Materials Project", "solid Ca₂Co₅O₁₀ (structure by analogy)"]}, "unpaired_electrons": {"+1": 2, "0": null, "-1": 4, "-2": 3, "-3": 2}, "capture_of_a_carrier": {"charge_before": -2, "captures": "hole", "zero_phonon_line_eV": 3.16, "relaxation_energy_eV": 0.99, "mean_phonon_energy_meV": 59, "huang_rhys_factor": 16.7, "classical_barrier_to_nonradiative_capture_eV": 1.19, "emission_peak_if_radiative_eV": 2.17, "emission_width_at_300_K_eV": 0.63}}, "ground_state": {"method": "r²SCAN", "program": "our DFT code", "energy_above_hull_meV_per_atom": 0, "magnetic_order": "none"}, "notes_on_the_results": {"notes": ["Aligned by the mean electrostatic potential, HSE06's valence-band top lies 0.74 eV below r²SCAN's, and its conduction-band bottom 0.37 eV above r²SCAN's, whose gap is 4.36 eV with the supercell's settings. Unless it is said below, a deep level stays put while those edges move, so its depth changes by that edge's shift.", "The formation energies and levels are from single points in our DFT code with r²SCAN, at the same k-point, on the structures that VASP relaxed: the perfect cell's and the defect's at charges of +3, +1, 0, −1, −2 and −3. The elements' energies are our DFT code's too, as the chemical potentials are. The structures, the spins, the orbitals that decide which states count and the relaxation that follows a capture are VASP's. So are r²SCAN's own gap and band edges above, and the energy by which the perfect crystal traps a carrier, which therefore compares only roughly with the energies here. Any other structure's energy is VASP's, plus the two codes' difference at the nearest of those charges.", "At a charge of −1, with four unpaired electrons and 79% of the atoms' spin on one Co, it has 6 O at 1.87 to 2.26 Å, where Zr had 6 O at 2.07 to 2.15 Å. At a charge of −2, with three unpaired electrons and 91% of the atoms' spin on one Co, it has 6 O at 2.00 to 2.32 Å, where Zr had 6 O at 2.07 to 2.15 Å. At a charge of 0, with one unpaired electron and 81% of the atoms' spin on one Co, it has 6 O at 1.88 to 2.02 Å, where Zr had 6 O at 2.07 to 2.15 Å. At a charge of +1, with two unpaired electrons and 71% of the atoms' spin on one Co, it has 6 O at 1.80 to 2.00 Å, where Zr had 6 O at 2.07 to 2.15 Å. At a charge of −3, with two unpaired electrons and 94% of the atoms' spin on one Co, it has 6 O at 2.13 to 2.47 Å, where Zr had 6 O at 2.07 to 2.15 Å.", "At a charge of −2 the defect can capture a hole from the valence-band top, which frees 3.16 eV. The atoms then move, by 1.2 amu^½ Å in mass-weighted distance, and give 0.99 eV to phonons, so the emission peaks at 2.17 eV. Of that relaxation, 0.42 eV is the correction for the cell's size, mostly for the ions' polarisation beyond it. The motion and its forces are only those within the cell. By the forces that set off that motion, the phonons' mean energy is 59 meV, and so the Huang–Rhys factor is 17. That makes the band 0.57 eV wide at half its height in the cold, and 0.63 eV at 300 K. The two states' parabolas cross 1.2 eV up, which is the classical barrier to capture without light. Any error in HSE06's gap passes into these energies. Stiff modes rule the phonons' mean energy, so the Huang–Rhys factor is a lower bound. This isn't the light of a transition within Co's own d or f shells, which wasn't calculated. The hole is taken from its band's edge, though by this method it first traps itself in this crystal, by 0.45 eV, which would lower the zero-phonon line by as much. In our tests in GaN, this method's emission peaks were 0.15 to 0.9 eV too low.", "At a charge of −3 at least one starting structure didn't settle, or rearranged the whole cell, and is left out. Where Co has a partly filled d or f shell, its levels are less sure, since r²SCAN misplaces such a shell. The spin isn't settled, since with three unpaired electrons the charge of 0 lies only about 0.08 eV higher than with one. At a charge of +3 a state with four unpaired electrons lay lowest in PBEsol, but had some of its charge in a band. So the one that was kept, with no unpaired electrons, may be an excited state, and that charge more stable than it seems. That near the conduction-band bottom, and at so high a charge, (−2/−3) may not lie in the gap at all, given the error of the correction for the cell's size.", "O₂ is taken as no richer than at 1000 K and 1 bar, and all else is at 0 K. With the Fermi level less than 2.20 eV below the conduction-band bottom its energy is below zero, so it would form until it had pushed the Fermi level back.", "The level (−2/−3) lies inside r²SCAN's own conduction band, and would leave the gap if it moved with that edge to HSE06's. By this method, the last electron at a charge of −3 is bound hardly more deeply, if at all, than one that traps itself in the perfect crystal, which gains 0.38 eV with its self-interaction avoided. So it may belong or pass to the host, and that charge may not be stable. Only the nearest neighbours are listed, so longer bonds may be left out. HSE06 often makes so wide a gap too narrow, by a few tenths of an eV or, in the widest, by over 2 eV, so levels may lie further from one edge or both than is given, and one just inside the true gap may be missed. The edges' error also passes into the formation energies of charged states, and of those with a shallow or localised carrier.", "The remaining notes are on the crystal's structure and ground state.", "Learned potentials relaxed some other structures of this formula and put them higher, and DFT didn't calculate them, so one may still be lower."]}, "run_times": {"this_property": ["Our DFT code, r²SCAN single point, 8 runs: from 11 s (84 atoms, 1 k-point) to 3.2 min (84 atoms, 1 k-point, spin-polarised) on 4 vCPUs (Intel Xeon), summing to 11 min.", "Our DFT code, HSE06 single point with band energies (14 atoms, 30 k-points, bands at 1 k-point): 30 s on 16 vCPUs (AMD EPYC).", "Our DFT code, r²SCAN single point with band energies (14 atoms, 135 k-points, bands at 4 k-points): 13 s on 4 vCPUs (Intel Xeon 6975P-C).", "Our DFT code, r²SCAN DFPT Γ-point phonons, permittivity and Born charges with their ground state (14 atoms, 60 k-points, further k-points of its own for the field's response): 68 s on 4 vCPUs (Intel Xeon 6975P-C).", "pydefect, finite-size charge corrections, 40 runs: 2 to 3 s each on 4 vCPUs, summing to 89 s.", "Its runs, timed or not, include those on the perfect crystal, and any on an element, but not those behind its hull of competing phases."]}}